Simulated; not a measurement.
{"formula": "CsAuI3", "space_group": "I4/mmm", "property": "effective masses", "method": {"name": "r²SCAN+rVV10 without spin–orbit coupling or phonons, as the bare bands' conductivity masses, averaged over each edge's carriers at 300 K", "program": "The DFT code and BoltzTraP2 26.3.1", "known_error": "We have no test on the edges of a gap that may lie between d levels, whose masses depend strongly on the functional."}, "notes": ["A carrier's mass is the harmonic mean over directions.", "The distance to the next band is the least at one k-point, among the states within 0.1 eV of the edge.", "Spin–orbit coupling on its heavy atoms can change the masses markedly.", "Values are capped at 50 mₑ. A heavier mass is only rough, and the interpolation's noise can make it far too light.", "Coordinates of k are in the reciprocal axes of the conventional cell."], "caution": "The crystal's structure or ground state is in some doubt; see the notes after the results.", "values": {"electron_mass_mₑ": 0.2, "electron_masses_by_direction_mₑ": {"in the ab plane": 0.13, "along c": "over 50"}, "electron_density_of_states_mass_mₑ": 1.3, "effective_density_of_conduction_states_at_300_K_per_cm3": 3.7e+19, "conduction_bottom_at": "near k = (0.49, 0, 0.01)", "distance_to_the_next_conduction_band_eV": 1.86, "hole_mass_mₑ": 0.2, "hole_masses_by_direction_mₑ": {"in the ab plane": 0.13, "along c": 2.3}, "hole_density_of_states_mass_mₑ": 0.92, "effective_density_of_valence_states_at_300_K_per_cm3": 2.2e+19, "valence_top_at": "near k = (0.41, 0, 0.03)", "distance_to_the_next_valence_band_eV": 0.39}, "structure": {"cell": {"a": 8.216, "c": 11.992}, "sites": [["Cs", "4d", 0, 0.5, 0.25], ["Au", "2a", 0, 0, 0], ["Au", "2b", 0, 0, 0.5], ["I", "4e", 0, 0, 0.2183], ["I", "8h", 0.2689, 0.2689, 0]], "relaxed_in": "r²SCAN+rVV10", "starting_structure": "a measured one from the Crystallography Open Database"}, "ground_state": {"method": "r²SCAN+rVV10", "program": "dft", "energy_above_hull_meV_per_atom": 0, "magnetic_order": "none"}, "notes_on_the_results": {"notes": ["Electrons, whose edge lies at a point near k = (0.49, 0, 0.01): 0.13 mₑ in the ab plane and 65 along c, with a harmonic mean of 0.20. Their density-of-states mass, with all bands and valleys, is 1.30 mₑ. At the edge's own wavevector, the next band lies 2.20 eV higher. Among the states within 0.1 eV of the edge, that vertical distance falls to about 1.86 eV.", "The remaining notes are on the crystal's structure and ground state.", "Only estimates put some other structures of this formula higher, so one may still be lower. They rest partly on a stored DFT result in the DFT code's r²SCAN, shifted by a fit to the scale of the DFT code's r²SCAN+rVV10, and partly on a structure that a learned potential relaxed, and DFT didn't.", "In our tests on compounds of Rh, Ir, Pd, Pt or Au with oxygen or a halogen, so narrow a gap in r²SCAN+rVV10 was typically 45 to 65% narrower than HSE06's, which may itself be too wide."]}, "run_times": {"this_property": ["r²SCAN+rVV10 single point with band energies, 2 runs (10 atoms, 75 k-points): 14 s (bands at 2 k-points) and 19 s (bands at 18 k-points) on 4 vCPUs (AMD EPYC).", "r²SCAN+rVV10 single point with band energies, 5 runs (10 atoms, 75 k-points): from 14 s (bands at 106 k-points) to 27 s (bands at 320 k-points) on 16 vCPUs (AMD EPYC), summing to 1.8 min.", "BoltzTraP2, band interpolation and Boltzmann transport (10 atoms, 4 bands, 611 irreducible k-points): 9 s on 4 vCPUs (AMD EPYC).", "Together these used 31 vCPU-minutes."]}}